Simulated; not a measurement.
{"formula": "Rb2CaGeBr6", "space_group": "Fm-3m", "property": "Bader charges", "method": {"name": "r²SCAN+rVV10, with Bader's analysis of the density", "program": "our DFT code", "known_error": "In our tests on over 100 crystals, our DFT code's and VASP's mean charges of an element differed by 0.01 e in the median, and by about 0.3 e at most, in perchlorates, where our DFT code's match a calculation with all the electrons."}, "notes": ["A Bader charge is not an oxidation state: in a salt it's usually smaller, and in an alloy it also counts how the atoms share the space.", "Our own script averages the atoms' charges, and gives any maximum of the density on a bond between two like atoms of a non-metal or metalloid to those atoms.", "The remaining notes are on the crystal's structure and ground state.", "The gap of a halide in r²SCAN+rVV10 is typically 25 to 35% too narrow, by our tests."], "structure": {"cell": {"a": 11.128}, "sites": [["Rb", "8c", 0.25, 0.25, 0.25], ["Ca", "4a", 0, 0, 0], ["Ge", "4b", 0.5, 0.5, 0.5], ["Br", "24e", 0.2532, 0, 0]], "relaxed_in": "r²SCAN+rVV10", "starting_structure": "a calculated one from the Alexandria database"}, "values": {"mean_charges_e": {"Rb": 0.89, "Ca": 1.53, "Ge": 1.06, "Br": -0.73}, "mean_basin_volumes_Å3": {"Rb": 32.8, "Ca": 13.1, "Ge": 16.4, "Br": 41.4}}, "ground_state": {"method": "r²SCAN+rVV10", "program": "our DFT code", "energy_above_hull_meV_per_atom": 57, "magnetic_order": "none"}, "run_times": {"this_property": ["Our DFT code, r²SCAN+rVV10 single point with Bader charges (10 atoms, 5×5×5 k-mesh): 25 s on 4 vCPUs (Intel Xeon)."]}}